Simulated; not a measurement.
{"formula": "KTl2VCl6", "space_group": "R-3", "property": "refractive index and optical absorption", "method": {"name": "r²SCAN+U+rVV10 by independent particles, moved to HSE06's gap, without excitons, local fields, phonons or spin–orbit coupling", "program": "dft", "known_error": "We have no test on magnets, and in our tests on 54 other crystals with direct gaps over 1.2 eV, it missed the refractive index measured below the gap by 3% on average."}, "notes": ["In a magnet one shift for all transitions is crude, and those within an ion's own shell, which colour many such crystals, are missing. If p, d or f levels of Tl form a band edge, spin–orbit coupling mixes them, which can brighten a weak or forbidden transition, though not one that parity forbids, and can shrink the spread between polarisations.", "The onsets share the error of HSE06's gap. In our tests on 44 magnetic insulators of 3d metals, HSE06 missed the measured gap, mostly an edge of absorption, by 0.7 eV on average, and was usually too wide.", "Coordinates of k are in the reciprocal axes of the conventional cell.", "The remaining notes are on the crystal's structure and ground state.", "In our tests on five chlorides and bromides, the gap in r²SCAN with a U was up to 1.5 eV too narrow.", "r²SCAN+U+rVV10 can choose the wrong magnetic order, or give one to a crystal that really has none."], "caution": "Some of these results are doubtful; see the notes after them.", "values": {"refractive_index_at_long_wavelengths": 1.87, "electronic_permittivity": 3.48, "refractive_index_at_589_nm": 1.91, "refractive_index_at_589_nm_by_polarisation": {"across c": 1.91, "along c": 1.93}, "birefringence_at_long_wavelengths": 0.009, "birefringence_at_589_nm": 0.016, "abbe_number": 24, "onset_of_direct_absorption_at_1_per_μm_eV": 3.61, "onset_above_band_gap_eV": 0.84, "onset_of_direct_absorption_at_10_per_μm_eV": 4.81, "direct_absorption_at_589_nm_per_μm": 0, "efficiency_of_an_ideal_solar_cell_0.5_μm_thick_by_direct_absorption_percent": 1.9}, "structure": {"cell": {"a": 7.691, "c": 16.364}, "sites": [["K", "3a", 0, 0, 0], ["Tl", "6c", 0, 0, 0.2582], ["V", "3b", 0, 0, 0.5], ["Cl", "18f", 0.052, 0.2762, 0.584]], "relaxed_in": "r²SCAN+U+rVV10 (U = 1 eV on V)", "starting_structure": "a calculated one from the Alexandria database"}, "ground_state": {"method": "r²SCAN+U+rVV10", "program": "dft", "energy_above_hull_meV_per_atom": 20, "magnetic_order": "ferromagnetic", "kind_of_order_is_decided_in_this_method": false}, "notes_on_the_results": {"notes": ["Every transition is moved up by 1.38 eV, which makes the least direct gap 2.86 eV, as in HSE06. The band gap in HSE06 is 2.77 eV, and without phonons nothing is absorbed between the two.", "The transition across r²SCAN+U+rVV10's least direct gap, at the zone-boundary point k = (0.5, 0, 0.5), is forbidden or nearly so: its Kane energy 2|p|²/m is under 0.01 eV. No transition at that point up to 3.0 eV higher has a mean Kane energy of 1 eV.", "Direct absorption that is under 1 per μm, but can still matter in a thick piece, begins at the least direct gap of 2.86 eV.", "Some polarisation reaches 1 per μm at 2.90 eV, but from 3.02 to 3.59 eV none does, and only at 3.62 eV do they all. By axis, it is first reached at 3.62 eV across c and 2.90 eV along c. In between, the strongest absorption falls back to 0.00 per μm, at 3.34 eV.", "Up to 10 eV, the mean ε₂, smoothed by 0.1 eV, has peaks of 0.57 at 3.8 eV, 0.46 at 4.2 eV, 0.87 at 4.8 eV and 6.8 at 7.6 eV.", "Sunlight (AM1.5G) offers 3.4 mA/cm² above the band gap of 2.77 eV, of which a film 500 nm thick on a mirror, with no reflection at its front, absorbs 0.9 by direct transitions. With only the radiative loss of a perfect absorber with that gap, a film's efficiency would be 1.9%.", "A weaker band lies below the main absorption, and the onset at 1 per μm may be either's.", "The remaining notes are on the crystal's structure and ground state.", "The magnetic order is undecided, since the lowest states are too close to rank with confidence. The spins lie 7.0 Å or more apart and hardly couple, so they would be paramagnetic at all but the lowest temperatures.", "The gap depends on the order: in r²SCAN+U+rVV10 and on the same k-points, another state, with opposed spins and no net moment, has a gap that is 0.12 eV wider."]}, "run_times": {"this_property": ["HSE06 single point with band energies, 2 runs (10 atoms, 3×3×3 k-mesh, spin-polarised): 28 s (bands at 1 k-point) and 36 s (bands at 3 k-points) on 16 vCPUs (Intel Xeon).", "r²SCAN+U+rVV10 single point with independent-particle optics (10 atoms, 6×6×6 k-mesh, 102 bands, k·p interpolation between the k-points, spin-polarised): 43 s on 16 vCPUs (Intel Xeon).", "r²SCAN+U+rVV10 single point with independent-particle optics (10 atoms, 6×6×6 k-mesh, 1 k-point for the optics, 21 empty bands, spin-polarised): 42 s on 16 vCPUs (Intel Xeon).", "Together these used 40 vCPU-minutes."]}}